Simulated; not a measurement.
{"material": "A free film of tetragonal (P4₂/nmc) HfO2 with (100) faces, 12 layers of cations thick, at its crystal's own lattice, bare", "series": ["A free film of tetragonal (P4₂/nmc) HfO2 with (100) faces, at its crystal's own lattice, bare. What changes is the thickness.", "A free film of HfO2 with faces that come from the fluorite cube's {110}, 12 layers of cations thick, at its crystal's own lattice, bare. What changes is the phase and its face.", "A free film of a compound in the phase tetragonal (P4₂/nmc) with (100) faces, 12 layers of cations thick, at its crystal's own lattice, bare. What changes is the compound."], "method": "Plane-wave PAW DFT in VASP 6.6.1, with static nuclei and a 600 eV cutoff, on a neutral periodic film of Hf24O48 with 14 Å of vacuum and a dipole correction. It was cut from the crystal's r²SCAN+rVV10 structure (indexed on a cell of 3.565, 3.565 and 5.157 Å at 90.0°, 90.0° and 90.0°), with a face of 5.157 × 7.131 Å at 90.0°. Energies are on a 2×1 k-mesh that is shifted off Γ. Levels are on a 2×2 one with Γ, which can miss a band's edge, and so are HSE06's energies, as differences from r²SCAN+rVV10's. One-shot HSE06 is HSE06's energy and levels on r²SCAN+rVV10's orbitals, without self-consistency. There is no vibrational energy, substrate or electrode. The learned potential PET-MAD, with an electrostatic term of ours, relaxed 209 arrangements of a face on 1 cut between the layers of cations, with the inside held, and then 22 whole films. It also relaxed 6 starts made from the forms that like films take at another thickness or strain, in a smaller cell or in a like compound. With steps from PET-MAD, r²SCAN+rVV10 relaxed 4 structures, and this is the lowest that keeps the phase. The others ended -0.71, -0.71 and -0.71 eV from it. No larger cell was searched, and no other phase unless this film or a like one fell into it. Every atom was free, with no symmetry. The other functionals' values are single points on that structure and on its crystal's. By our own marks, a film keeps its phase if at most a twentieth of its middle layers' bonds break, as few are new, and as vectors they lie within 0.3 Å of the crystal's on average, and keep 40% of the differences between their lengths. A bond that moves by over 1.2 Å counts as broken.", "known_errors": ["r²SCAN+rVV10's bare surface energies, as means over Wulff shapes, against 17 measured on oxides, nearly all by calorimetry on powders: 28% off on average (our mark is 25%), and 7 are too large in size; the changes between them are 79% off (mark 50%), and 37 of 49 go the right way. This missed our marks. The measurements disagree too: monoclinic ZrO2 has 3.45 J/m² by its heat of solution (Radha et al., 2009), and 1.93 by that of adsorbing water (Drazin and Castro, 2015).", "r²SCAN+rVV10's shifts of the outer atoms, against 18 from diffraction on TiO2, Al2O3, MgO and ZnO: 64% off on average (our mark is 40%), and 12 are too large in size; 16 of 18 have the right sign. This missed our marks.", "The crystals' ionisation energies in HSE06, one-shot or self-consistent, against 9 from photoemission on oxides and GaN: 7% off on average (our mark is 10%), and 3 are too large in size; the changes between them are 71% off (mark 50%), and 24 of 27 go the right way. This missed our marks.", "A search with twice the effort, from another seed, found a lower form, by over 0.02 J/m², in 0 of 40 bare films that keep their phase. The largest gain was 0.00 J/m², or 0% of their mean surface energy.", "The records give the forms so found, but a film with no such start may have missed as much.", "In PBEsol, Quantum ESPRESSO's energies for each area differ from VASP's by 1.1% on average, in 82 of our bare films.", "On average over the 348 of our bare HfO2 films that had both, one-shot HSE06 differs from self-consistent HSE06 by 0.3% in the energy for each area, +0.05 eV (+0.6%) in the ionisation energy and +0.13 eV (+2.5%) in the gap.", "Another code, our DFT code, with its own PAW files, puts the polar, antipolar and tetragonal crystals' r²SCAN+rVV10 energies over the monoclinic's within 2.1 meV per cation of VASP's, and within 3.5%."], "doubts": ["Some of these results are doubtful; see the notes after them."], "thickness_at_the_crystal's_density_nm": 2.14, "r²SCAN+rVV10_phase": "Of the 96 bonds that its middle has as cut, it has broken 2, and it has made 0 new. As vectors they lie 0.12 Å from the crystal's, and have 101% of the differences between their lengths. The coordination there is 6.6. So it keeps its phase. It is only metastable, as another film that was found lies 0.71 eV a cell (29 meV per cation) lower in r²SCAN+rVV10, at the same lattice. Of the 96 bonds that that one's middle has as cut, it has broken 12, and it has made 0 new. As vectors they lie 0.31 Å from the crystal's, and have 122% of the differences between their lengths. The coordination there is 6.3. So it has left its phase, as it was cut. Of the compound's crystals that we calculated, each turned and strained to fit, the nearest to its middle is tetragonal (P4₂/nmc), with the atoms a root-mean-square 0.17 Å off, and the next is cubic P-43m (the rhombohedral R3m phase before any strain), at 0.25 Å. That is no close fit.", "energies": {"about": "The film's energy over that of its crystal, for the area of its two faces, so it's their mean.", "surface_energy_J_per_m2": {"r²SCAN+rVV10": 1.856, "r²SCAN": 1.575, "PBEsol": 1.463, "LDA": 1.736, "one-shot HSE06": 1.429, "spread_as_percent_of_the_main_value": 23}, "the_compound's_usual_phase": "monoclinic (P2₁/c)", "the_film's_energy_over_that_phase's_crystal_meV_per_cation": {"r²SCAN+rVV10": 482.8, "r²SCAN": 448.7, "PBEsol": 414.6, "LDA": 446.5, "one-shot HSE06": 428.8}, "its_own_crystal's_part_of_that_meV_per_cation": {"r²SCAN+rVV10": 127.8, "r²SCAN": 147.5, "PBEsol": 134.8, "LDA": 114.6, "one-shot HSE06": 155.5}}, "r²SCAN+rVV10_stress": {"about": "The film's stress beyond its crystal's, as the mean of its two faces. It's positive where a face would shrink, and x is along the cell's first axis.", "surface_stress_N_per_m": {"xx": -2.7, "yy": 10.12, "xy": -0.04}}, "levels_eV": {"the_top's_vacuum_over_the_bottom's": {"r²SCAN+rVV10": 0.97, "r²SCAN": 0.97, "PBEsol": 0.91, "LDA": 0.9}, "about_the_edges": "Against the vacuum beside each face. The film's own edges are its last filled and first empty levels, wherever in the film they lie. The crystal's edges are those of the bulk, placed by the mean potential at the middle layers' cations, so they leave out surface states and confinement.", "the_film's_own_edges": {"r²SCAN+rVV10": {"top": {"ionisation_energy": 6.15, "electron_affinity": 2.61}, "bottom": {"ionisation_energy": 5.18, "electron_affinity": 1.65}, "gap": 3.54}, "one-shot HSE06": {"top": {"ionisation_energy": 6.91, "electron_affinity": 2.22}, "bottom": {"ionisation_energy": 5.94, "electron_affinity": 1.25}, "gap": 4.69}}, "the_crystal's_edges": {"r²SCAN+rVV10": {"top": {"ionisation_energy": 7.17, "electron_affinity": 1.99}, "bottom": {"ionisation_energy": 6.2, "electron_affinity": 1.03}, "gap": 5.17}, "one-shot HSE06": {"top": {"ionisation_energy": 7.87, "electron_affinity": 1.53}, "bottom": {"ionisation_energy": 6.91, "electron_affinity": 0.57}, "gap": 6.34}}}, "r²SCAN+rVV10_structure": {"about": "Coordinations are Hoppe's effective ones, with their weighted bond lengths. An anion's charge is Bader's, with its hydrogens'. A face's anions are those down to 1.2 Å under its outer layer of cations.", "space_group_within_0.05_A": "Pm", "its_cut_leaves_two_like_faces": true, "the_crystal": {"coordination": 6.8, "bond_A": 2.143, "bader_charge_e": 2.67, "anions": ["8 O on 4 cations at 2.21 Å, -1.34 e"]}, "layers_of_cations_from_the_top": {"coordination": [5.7, 6.3, 7.1, 6.7, 6.9, 6.7, 6.8, 6.3, 6.6, 6.2, 6.6, 5.7], "bond_A": [2.127, 2.124, 2.164, 2.141, 2.15, 2.139, 2.143, 2.118, 2.132, 2.103, 2.129, 2.102], "bader_charge_e": [2.61, 2.64, 2.68, 2.67, 2.68, 2.67, 2.68, 2.66, 2.67, 2.64, 2.63, 2.6]}, "spacings_between_them_A": [1.497, 1.957, 1.71, 1.853, 1.702, 1.912, 1.601, 2.1, 1.419, 2.405, 1.186], "their_changes_from_the_crystal's_percent": [-16.0, 9.8, -4.1, 4.0, -4.5, 7.2, -10.2, 17.8, -20.4, 34.9, -33.5], "each_face's_anions_and_any_foreign_ones_inside": {"top": ["1 O on 2 cations at 2.05 Å, -1.27 e", "3 O on 3 cations at 2.15 Å, -1.31 e"], "bottom": ["4 O on 3 cations at 2.14 Å, -1.31 e"]}, "cell_A": [[5.157, 0.0, 0.0], [0.0, 7.131, 0.0], [0.0, 0.0, 34.4]], "fractional_positions": {"O": "0.9496 0.0033 0.7969; 0.3595 0.5044 0.7868; 0.8930 0.5026 0.7801; 0.3909 0.0028 0.7763; 0.8592 0.7837 0.7315; 0.8595 0.2222 0.7314; 0.3594 0.2747 0.7269; 0.3591 0.7317 0.7267; 0.7563 0.5031 0.6820; 0.2739 0.0034 0.6812; 0.7829 0.0030 0.6726; 0.2415 0.5031 0.6689; 0.3481 0.7632 0.6256; 0.3481 0.2432 0.6256; 0.8482 0.7364 0.6249; 0.8480 0.2697 0.6249; 0.2536 0.5032 0.5747; 0.7546 0.0032 0.5737; 0.7501 0.5033 0.5726; 0.2490 0.0032 0.5719; 0.3420 0.2555 0.5219; 0.3418 0.7508 0.5219; 0.8417 0.2500 0.5210; 0.8416 0.7564 0.5210; 0.2315 0.0032 0.4704; 0.7328 0.5032 0.4697; 0.2284 0.5031 0.4693; 0.7330 0.0034 0.4692; 0.3195 0.7539 0.4191; 0.3192 0.2524 0.4191; 0.8155 0.7525 0.4163; 0.8153 0.2540 0.4163; 0.1696 0.5032 0.3654; 0.1692 0.0031 0.3652; 0.6789 0.5033 0.3649; 0.6792 0.0032 0.3649; 0.2475 0.2532 0.3143; 0.2474 0.7531 0.3143; 0.7363 0.2532 0.3099; 0.7362 0.7532 0.3099; 0.5468 0.0033 0.2592; 0.5469 0.5032 0.2592; 0.0315 0.0031 0.2561; 0.0315 0.5031 0.2560; 0.5493 0.7532 0.2050; 0.5493 0.2532 0.2050; 0.0802 0.7531 0.2031; 0.0802 0.2531 0.2031", "Hf": "0.1201 0.2425 0.7762; 0.1210 0.7633 0.7762; 0.6085 0.5033 0.7405; 0.5638 0.0032 0.7249; 0.0584 0.7505 0.6758; 0.0583 0.2559 0.6758; 0.5556 0.5032 0.6280; 0.5547 0.0032 0.6242; 0.0477 0.7502 0.5722; 0.0478 0.2562 0.5722; 0.5426 0.5032 0.5230; 0.5392 0.0032 0.5225; 0.0270 0.7533 0.4672; 0.0269 0.2530 0.4672; 0.5129 0.5031 0.4207; 0.5134 0.0032 0.4205; 0.9627 0.2534 0.3596; 0.9626 0.7530 0.3596; 0.4439 0.5031 0.3183; 0.4437 0.0031 0.3183; 0.8130 0.7532 0.2484; 0.8130 0.2532 0.2484; 0.3007 0.5032 0.2139; 0.3006 0.0032 0.2139"}}, "notes_on_the_results": {"doubts": ["Any faces with which it leaves its phase are passed over, so its faces needn't be those that it has at other thicknesses.", "No barrier towards the lower film was calculated, so this one may only rest on a shoulder on the way there."]}, "run_times": ["a crystal's r²SCAN+rVV10 relaxation in VASP, with steps from PET-MAD, 6 runs (12 atoms): 264 to 519 s each on 8 vCPUs (AMD EPYC).", "a search of the faces with the learned potential PET-MAD, 2 runs (72 atoms): 273 to 301 s each on 16 vCPUs (AMD EPYC, Intel Xeon).", "a film's r²SCAN+rVV10 relaxation in VASP, with steps from PET-MAD, 6 runs (72 atoms): 646 to 2,172 s each on 16 vCPUs (AMD EPYC, Intel Xeon).", "relaxations with the learned potential PET-MAD, 2 runs (72 atoms): 55 to 70 s each on 8 vCPUs (AMD EPYC, Intel Xeon).", "a film's single points in VASP, in r²SCAN+rVV10, r²SCAN, PBEsol and the LDA, with Bader's charges by critic2 (72 atoms): 1,341 s on 16 vCPUs (AMD EPYC).", "a film's one-shot HSE06 single point in VASP, after one in r²SCAN+rVV10 (72 atoms): 1,711 s on 16 vCPUs (AMD EPYC).", "a crystal's single points in VASP, in r²SCAN+rVV10, r²SCAN, PBEsol and the LDA, with Bader's charges by critic2, 2 runs (12 atoms): 150 to 288 s each on 8 vCPUs (AMD EPYC).", "a crystal's one-shot HSE06 single point in VASP, after one in r²SCAN+rVV10, 3 runs (12 atoms): 135 to 212 s each on 8 vCPUs (AMD EPYC).", "a crystal's r²SCAN+rVV10 relaxation in VASP, with steps from PET-MAD, 3 runs (12 to 24 atoms): 415 to 482 s each on 16 vCPUs (AMD EPYC).", "a crystal's single points in VASP, in r²SCAN+rVV10, r²SCAN, PBEsol and the LDA, with Bader's charges by critic2 (12 atoms): 176 s on 16 vCPUs (AMD EPYC)."]}